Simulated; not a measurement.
{"film": "amorphous In–Zn oxide (In:Zn = 1:5)", "defect": "one N in place of an O", "series": "N atoms in place of O in amorphous In–Zn oxide (In:Zn = 1:5), from site to site", "method": "Plane-wave PAW DFT in our DFT code, at the one k-point (¼, ¼, ¼) and at the film's own fixed lattice. r²SCAN found the structures, with the middle of a smooth cutoff at 330 eV in the searches and then at 540 eV. HSE06, DD-PBE0 and HISS are single points at those structures, at 510 eV. DD-PBE0 has 1/ε∞ = 0.253 of exact exchange, by the film's calculated ε∞, and HISS is a double range-separated hybrid. An even number of electrons was relaxed without spin, and then tested for a lower magnetic state in r²SCAN, but not in the hybrids. \"HSE06, relaxed\" is no single point, but has each structure converged again in HSE06. At each charge DFT relaxed starting structures about the site. Where a first round of those gave a form of the wanted sort, with an even number of electrons, a learned potential proposed more. The lowest form of that sort was taken, which needn't be the lowest in the cell. Where hops were searched, it then settled, step by step, into any lower minimum that it reaches with its charge kept, either over less than 0.2 eV or, if that minimum is no hop away, by a way no higher than its lowest hop. The film wasn't annealed about it. At −1 it's the ion N³⁻ at the chosen O's site, or within 2.5 Å of it. At 0 that N has one hole, and at +1 it's bonded to a neighbouring O, wherever the two then lie. A lone N with two holes, or one that is bonded to several O, wasn't searched. A single hole counts as trapped if two atoms have at least 0.45 of its spin in r²SCAN, by Hirshfeld's moments. r²SCAN tends to spread a hole, and to distort the film too little about it. It may find none where a hybrid would, and the hybrids' single points may bind one too weakly. That, or a missed form, would make the correlation energy U too low. A formation energy has the Fermi level at the same method's conduction edge, counts N from ½N₂ and O from ½O₂ at rest, and has Kumagai and Oba's correction for a charge's images. A level (q/q′) is the Fermi level at which those charges' lowest forms tie. Unless they say otherwise, levels are counted from the same method's conduction edge in the perfect cell, with its atoms at rest, so a positive one is in the band. The valence edge is that cell's highest filled level, and a level under it means that the holes would rather be in the band. Two charges' forms may lie at different places, and what is calculated from both then includes the energy of that move. The edges are from a 2×2×2 mesh through Γ. Electrons that spread over more than a quarter of the atoms are the band's, and give no value. Atoms' charges and spins, lengths and harmonic wavenumbers are r²SCAN's, the last with all but the defect's own atoms held. A free energy adds the ideal gases, those atoms' modes and an O₂'s spin states, less the chosen O's three modes for each O of the film that those atoms include or replace, and no other change in the film's vibrations or edges. To see whether the glass itself had relaxed, each of r²SCAN's forms was undone and relaxed, which can miss a gain. A form one hop away wasn't, and may include one. It's the end of a hop that was recorded, and others may end lower. In, Ga and Zn count as bonded to O, F or N within 2.65, 2.35 and 2.5 Å, and to Cl within 0.35 more. Two anions are bonded within 2.1 Å, or 2.3 with Cl. A metal's count of O leaves out an added O₂. Its bond to O is broken or made if it passes that length by 0.15 Å on both sides. Coordinates are in Å from the middle of the defect's anions, or from the O that has most of a lone hole, as are a form's distances to the chosen site and to other forms. The film's change leaves out any atom that is added or taken out, with its bonds.", "film's_making": "The film is modelled by 6 cubic, periodic and stoichiometric cells of 150 atoms, with no surface and no hydrogen of their own. A learned potential cooled each from a melt, at 30 K/ps from 1,900 to 700 K, at no pressure. Most compositions were cooled more slowly, but those like this one then tend to crystallise. 2 more of this film's cells were dropped for beginning to crystallise. r²SCAN relaxed the cells to zero pressure, though a cube keeps a shear stress of about 1 GPa, and aged them: it put a vacancy (neutral, and +2) or a proton at each O, or a hydride beside each metal atom, relaxed, undid that and relaxed again, and kept any form that was over 0.04 eV lower with no O–O or metal–metal bond. A wider search can still find lower ones. A sputtered or ALD film isn't made so, and its structure may differ.", "known_errors": "At 30 sites of ten such defects in three compositions, r²SCAN's search was repeated with up to twice the starts and other random shakes. Of their 55 forms, 51 kept their energy within 0.05 eV. The other four differed by 0.3 to 0.5 eV (20 to 35% of r²SCAN's mean gap), two each way, so a search can miss a lower form. In cells four times as large, relaxed again in r²SCAN at the lower cutoff and with no new search, 55 formation energies moved by 0.13 eV, and 39 levels by 0.12 (root mean squares; both about 9% of that gap). Those of charged added O, of two holes and of two trapped electrons moved by up to 0.5. At the same structures, 16 r²SCAN levels differed in VASP by 0.04 eV, and 47 formation energies by 0.08 (root mean squares; 3 and 6% of that gap). From each method's conduction edge, 27 two-electron levels of added O, and of N, F or Cl in an O's place, lay on average 0.60 eV higher in r²SCAN than in the RPA with G₀W₀'s edge, and 0.42 higher in HSE06 (20 and 14% of G₀W₀'s gap). DD-PBE0's and HISS's differed from the RPA's by 2 and 4% of it (root mean squares).", "lab_check": "No energy or level of this defect in an amorphous film was compared with a measurement, so those and their trends with composition are unchecked. In crystals, the enthalpies of making Zn₃N₂, GaN and InN from their metals' oxides and N₂, with O₂ given off, were compared with measured ones, at 298 K and with r²SCAN's harmonic modes. HSE06's were 8% too low (0.39 eV for each N; a root mean square), which misses our bar of 0.2 eV, DD-PBE0's 8%, r²SCAN's 6% and HISS's 3%. HSE06's changes between metals were off by 22% of the measured changes, within our bar of 50%. In crystalline ZnO, the (0/−1) level's depth under the conduction edge was compared with a measured optical threshold. HSE06's was 45% too shallow (0.95 eV), which misses our bar of 0.3 eV, r²SCAN's 72%, DD-PBE0's 30% and HISS's 27%, though a threshold can overstate a level's depth. There HSE06 puts most of the neutral form's hole on N, as is observed. The level's change between oxides is unchecked. HSE06's gap of amorphous InGaZnO₄ is 21% under measured ones, and DD-PBE0's and HISS's are 8 to 9% over.", "cell": {"atoms": "In12 Zn60 O78", "side_Å": 12.24, "film's_density_g/cm³": 5.92}, "site": "cell 2, site 143 (InZn3), an O that was chosen at random, apart from its cell's others", "that_O_in_the_perfect_film": {"its_metals_(and_how_many_O_each_has)": "Zn at 1.96 Å (4 O), Zn at 1.98 Å (4 O), Zn at 2.00 Å (4 O), In at 2.23 Å (5 O)", "Bader_charge_e": -1.28, "electron's_potential_energy_over_the_mean_at_O_eV": -0.1, "atoms_within_3.5_Å_of_it_xyz": "O 0.00 0.00 0.00; Zn -0.56 -1.78 -0.60; Zn 1.43 0.68 -1.18; Zn 0.53 0.05 1.93; In -1.77 1.19 0.64; O -1.30 2.06 -1.31; O 1.20 -2.64 -0.39; O -0.58 1.72 2.30; O -1.28 -1.44 -2.34; Zn -1.80 0.49 -2.46; O 2.41 0.21 1.93; O -0.53 -1.20 2.89; Zn 2.83 -1.65 -0.68; O 1.15 0.22 -3.16; O -3.06 -0.35 1.38; O 2.07 2.49 -1.14"}, "cell's_gap_eV": {"r²SCAN": 0.86, "HSE06": 1.95, "DD-PBE0": 2.67, "HISS": 2.81, "HSE06, relaxed": 1.99}, "calculated_static_permittivity_in_the_correction": 12.1, "charges": [{"charge": "+1", "starting_structures": "33, of which 1 shared their charge with a band, or had no bond to hold it", "it_is": "N bonded to an O", "bonds": ["O–N at 1.589 Å"], "its_anions": [{"atom": "O", "its_metals_(and_how_many_O_each_has)": "Zn at 2.08 Å (4 O), In at 2.16 Å (4 O), Zn at 2.19 Å (4 O)", "Bader_charge_e": -0.92}, {"atom": "N", "its_metals_(and_how_many_O_each_has)": "Zn at 1.97 Å (3 O), Zn at 1.99 Å (3 O), Zn at 2.03 Å (3 O), In at 2.63 Å (4 O)", "Bader_charge_e": -0.9}], "from_the_chosen_site_Å": 1.03, "film's_change": {"furthest_move": "O by 0.98 Å", "move_over_0.5_Å": "2 O", "bonds_broken": "2 Zn–O"}, "atoms_within_3.5_Å_xyz": "O -0.47 0.57 -0.29; N 0.47 -0.57 0.29; Zn 2.09 -0.11 -0.73; In -1.58 0.49 1.56; Zn -1.43 -0.35 -1.90; Zn -0.17 -2.40 -0.11; Zn 0.90 -0.64 2.28; Zn 0.62 2.37 -0.85; O -0.90 -2.25 -1.88; O -0.17 0.99 2.94; O 2.52 1.77 -0.65; O 1.62 -0.56 -2.70; O 0.75 3.20 0.89", "its_own_atoms'_wavenumbers_cm⁻¹": [664, 545, 527, 426, 358, 262], "highest_filled_Kohn–Sham_level,_where_it's_over_the_valence_edge_and_lies_at_the_defect,_from_the_conduction_edge_eV": {"HSE06, relaxed": -1.83}, "formation_energy_eV": {"r²SCAN": 5.35, "HSE06": 5.57, "DD-PBE0": 5.9, "HISS": 6.19, "HSE06, relaxed": 5.57}, "of_which_the_images'_correction_in_r²SCAN_eV": 0.12, "to_add_for_a_free_energy_eV": {"against": "1 bar of N₂ and 0.2 bar of O₂"}}, {"charge": "0", "starting_structures": "8, of which 1 shared their charge with a band, or had no bond to hold it", "its_anions": [{"atom": "N", "its_metals_(and_how_many_O_each_has)": "Zn at 1.94 Å (3 O), Zn at 1.97 Å (3 O), Zn at 2.03 Å (3 O), In at 2.28 Å (4 O)", "Bader_charge_e": -1.2, "spin": 0.62}], "atoms_with_at_least_0.1_of_the_hole's_spin": [{"atom": "N", "its_metals_(and_how_many_O_each_has)": "Zn at 1.94 Å (3 O), Zn at 1.97 Å (3 O), Zn at 2.03 Å (3 O), In at 2.28 Å (4 O)", "Bader_charge_e": -1.2, "spin": 0.62, "is_the_defect's_own_atom": true}, {"atom": "O", "its_metals_(and_how_many_O_each_has)": "Zn at 1.96 Å (4 O), Zn at 2.01 Å (4 O), Zn at 2.03 Å (4 O), In at 2.21 Å (4 O)", "Bader_charge_e": -1.24, "spin": 0.1, "from_the_first_Å": 2.68, "is_the_defect's_own_atom": false}], "from_the_chosen_site_Å": 0.05, "film's_change": {"furthest_move": "O by 0.09 Å"}, "atoms_within_3.5_Å_xyz": "N 0.00 0.00 0.00; Zn -0.62 -1.74 -0.60; Zn 1.47 0.65 -1.13; Zn 0.47 0.11 1.97; In -1.83 1.15 0.73; O -1.32 1.98 -1.25; O 1.14 -2.67 -0.38; O -0.67 1.74 2.39; O 2.35 0.20 1.97; O -1.34 -1.49 -2.36; Zn -1.85 0.44 -2.44; O -0.57 -1.20 2.88; Zn 2.77 -1.69 -0.67; O 1.12 0.20 -3.16; O 2.06 2.49 -1.14; O -3.13 -0.39 1.43", "formation_energy_eV": {"r²SCAN": 4.48, "HSE06": 4.64, "DD-PBE0": 4.65, "HISS": 4.77, "HSE06, relaxed": 4.63}}, {"charge": "−1", "starting_structures": "25", "it_is": "a nitride ion", "its_anions": [{"atom": "N", "its_metals_(and_how_many_O_each_has)": "Zn at 1.91 Å (2 O), Zn at 1.91 Å (3 O), Zn at 1.95 Å (3 O), In at 2.14 Å (4 O)", "Bader_charge_e": -1.5}], "from_the_chosen_site_Å": 0.09, "film's_change": {"furthest_move": "Zn by 0.22 Å"}, "atoms_within_3.5_Å_xyz": "N 0.00 0.00 0.00; Zn 1.30 0.74 -1.19; Zn -0.50 -1.76 -0.57; Zn 0.60 0.03 1.86; In -1.66 1.19 0.64; O -1.24 2.16 -1.40; Zn -1.66 0.46 -2.39; O 1.30 -2.66 -0.40; O -0.52 1.76 2.36; O -1.21 -1.50 -2.35; O 2.49 0.21 2.02; O -0.44 -1.16 2.97; Zn 2.84 -1.53 -0.61; O -3.01 -0.34 1.46; O 1.21 0.23 -3.20; O 2.13 2.48 -1.16", "its_own_atoms'_wavenumbers_cm⁻¹": [622, 596, 478], "highest_filled_Kohn–Sham_level,_where_it's_over_the_valence_edge_and_lies_at_the_defect,_from_the_conduction_edge_eV": {"r²SCAN": -0.23, "HSE06": -1.19, "DD-PBE0": -1.9, "HISS": -1.94, "HSE06, relaxed": -1.25}, "formation_energy_eV": {"r²SCAN": 4.28, "HSE06": 4.07, "DD-PBE0": 3.77, "HISS": 3.9, "HSE06, relaxed": 4.04}, "of_which_the_images'_correction_in_r²SCAN_eV": 0.13, "to_add_for_a_free_energy_eV": {"against": "1 bar of N₂ and 0.2 bar of O₂", "100 °C": -0.05}}], "between_the_charges'_forms_in_r²SCAN_Å": {"+1 and 0": 1.0, "+1 and −1": 1.0, "0 and −1": 0.1}, "levels_from_the_conduction_edge_eV": {"(+1/−1)": {"r²SCAN": -0.54, "HSE06": -0.75, "DD-PBE0": -1.06, "HISS": -1.15, "HSE06, relaxed": -0.76}, "(+1/0)": {"r²SCAN": -0.87, "HSE06": -0.93, "DD-PBE0": -1.25, "HISS": -1.42, "HSE06, relaxed": -0.93}, "(0/−1)": {"r²SCAN": -0.2, "HSE06": -0.57, "DD-PBE0": -0.88, "HISS": -0.87, "HSE06, relaxed": -0.59}}, "those_levels_over_the_valence_edge_eV": {"(+1/−1)": {"r²SCAN": 0.32, "HSE06": 1.2, "DD-PBE0": 1.61, "HISS": 1.67, "HSE06, relaxed": 1.23}, "(+1/0)": {"r²SCAN": -0.01, "HSE06": 1.03, "DD-PBE0": 1.42, "HISS": 1.4, "HSE06, relaxed": 1.06}, "(0/−1)": {"r²SCAN": 0.66, "HSE06": 1.38, "DD-PBE0": 1.79, "HISS": 1.94, "HSE06, relaxed": 1.4}}, "correlation_energy_U,_the_second_electron's_level_less_the_first's_eV": {"r²SCAN": 0.67, "HSE06": 0.35, "DD-PBE0": 0.36, "HISS": 0.54, "HSE06, relaxed": 0.34}, "stablest_of_these_charges_at_the_conduction_edge,_before_any_hop": {"r²SCAN": "−1", "HSE06": "−1", "DD-PBE0": "−1", "HISS": "−1", "HSE06, relaxed": "−1"}, "those_methods_agree_on_it": true, "formation_energy_of_this_site's_bare_vacancy,_before_any_settling_elsewhere,_by_charge_eV": {"+2": {"r²SCAN": 3.5, "HSE06": 3.74, "DD-PBE0": 4.39, "HISS": 4.7, "HSE06, relaxed": 3.76}, "0": {"r²SCAN": 3.78, "HSE06": 3.55, "DD-PBE0": 3.57, "HISS": 3.97, "HSE06, relaxed": 3.54}}, "energy_of_filling_it_from_½N₂,_with_electrons_at_the_conduction_edge_eV": {"from charge 0 to −1": {"r²SCAN": 0.5, "HSE06": 0.52, "DD-PBE0": 0.2, "HISS": -0.07, "HSE06, relaxed": 0.5}, "from charge +2 to −1": {"r²SCAN": 0.78, "HSE06": 0.33, "DD-PBE0": -0.62, "HISS": -0.8, "HSE06, relaxed": 0.28}}, "repeats": [{"method": "Exact exchange with RPA correlation in our DFT code, on r²SCAN's orbitals, with a screening cutoff of 200 eV and at the same k-point and structures. The program warns of so coarse a mesh, but in one InGaZnO₄ cell a 2×2×2 one moved a level and two barriers of vacancies or H by under 0.01 eV (about 1% of a barrier). The gap and the edge are G₀W₀'s, on r²SCAN, with a 2×2×2 mesh and a screening cutoff of 100 eV, and the images' correction is r²SCAN's.", "cell's_gap_eV": 2.26, "level_(+1/−1)_from_the_conduction_edge_eV": -1.1}], "notes": ["At charge −1, in r²SCAN, the highest filled level lies over the conduction edge or within 0.3 eV of it, so in a larger cell the band may take its electrons.", "In r²SCAN the level (+1/0) is under the valence edge, so that charge's holes would rather be in the band."], "note_on_the_runs": "A run of rough relaxations has up to four, with the time of all and the steps of the longest.", "run_times": ["rough r²SCAN relaxations of a search, in our DFT code, 28 runs (150 atoms): 58 to 662 s each on 4 vCPUs (AMD EPYC, Intel Xeon).", "relaxations with a learned potential, and not DFT, 2 runs (150 atoms): 5 to 9 s each on one shared H100.", "r²SCAN relaxation and single point, in our DFT code, 4 runs (150 atoms): 172 to 290 s each on 8 vCPUs (AMD EPYC, Intel Xeon).", "single points in HSE06, DD-PBE0, HISS, with the search for lower states, in our DFT code, 4 runs (150 atoms): 37 to 127 s each on one H100.", "HSE06 relaxation and single point, in our DFT code, 4 runs (150 atoms): 20 to 62 s each on one H100.", "r²SCAN force constants by finite differences, in our DFT code, 3 runs (150 atoms): 131 to 285 s each on 8 vCPUs (AMD EPYC, Intel Xeon).", "the molecule N₂ in each method, with its modes, in our DFT code (2 atoms): 181 s on 8 vCPUs (AMD EPYC).", "the molecule O₂ in each method, in our DFT code (2 atoms): 44 s on one H200.", "single point with r²SCAN, then GW, in our DFT code (150 atoms): 36 s on one H100.", "single point with r²SCAN, then the RPA, in our DFT code, 2 runs (150 atoms): 73 to 74 s each on one H100.", "single points in r²SCAN, HSE06, DD-PBE0, HISS, with the search for lower states, in our DFT code (150 atoms): 101 s on one H100.", "single points in HSE06, with the search for lower states, in our DFT code (150 atoms): 36 s on one H100."]}